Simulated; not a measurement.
{"formula": "C2H6F3NOSi", "space_group": "P2_1/c", "property": "orbital make-up of the electronic states", "method": {"name": "r²SCAN+rVV10, with Löwdin's projections of the states", "program": "our DFT code", "known_error": "In our tests on 61 crystals, our DFT code and VASP agreed within 0.05 eV on a centre and 1 point on a share nine times in ten, but another choice of orbitals often changes a share by 10 to 60% of itself, and typically moves a centre by 0.1 eV, or by 0.3 for an early metal's d and 0.7 for a metal's p."}, "notes": ["Our DFT code projects the states on free atoms' orbitals, made orthogonal by Löwdin's method, and our own script averages over energy, so counts and shares are approximate.", "A shell's centre is the mean energy of the middle 80% of its filled states, over all its element's atoms, and its marks are the means around their 10% and 90% points. Its count includes its share of the bonds, so a formally empty shell has one too.", "What a shell has below the lowest energy that is counted, as in the 2s bands of N, O and F, is left out, so its count can be short.", "Energies are from the valence-band top, and states are counted down to −12 eV. A shell may have gaps between its marks, so its centre is a mean and needn't be a level. Weight in a distant band can pull a mark far out, and the centre too.", "The shares of the highest filled and the lowest empty state are means over any states that are degenerate with them. Those within 0.3 eV can differ, since a flatter band nearby can outweigh that state.", "The rest of the states lies in shells that aren't named, such as most elements' outer s, or in no orbital, as between the atoms.", "The remaining notes are on the crystal's structure and ground state.", "In a crystal of molecules, the gap in r²SCAN+rVV10 was typically 35 to 45% narrower than by G₀W₀ in our tests."], "values": {"filled_shells": {"N 2p": {"electrons_per_atom": 3.1, "centre_eV": -4.23, "lower_mark_eV": -9.0, "upper_mark_eV": -0.1}, "H 1s": {"electrons_per_atom": 0.7, "centre_eV": -4.43, "lower_mark_eV": -9.9, "upper_mark_eV": -1.8}, "Si 3p": {"electrons_per_atom": 0.8, "centre_eV": -5.2, "lower_mark_eV": -7.1, "upper_mark_eV": -1.6}, "C 2p": {"electrons_per_atom": 3.1, "centre_eV": -3.91, "lower_mark_eV": -6.6, "upper_mark_eV": -2.2}, "O 2p": {"electrons_per_atom": 4.6, "centre_eV": -2.87, "lower_mark_eV": -6.8, "upper_mark_eV": -0.6}, "F 2p": {"electrons_per_atom": 5.6, "centre_eV": -4.23, "lower_mark_eV": -6.5, "upper_mark_eV": -2.8}}, "shares_within_0.3_eV_of_the_valence_band_top_percent": {"N 2p": 43, "O 2p": 23, "H 1s": 12, "C 2p": 8, "F 2p": 6, "Si 3p": 2, "the rest": 6}, "shares_within_0.3_eV_of_the_conduction_band_bottom_percent": {"N 2p": 36, "O 2p": 29, "H 1s": 11, "Si 3p": 1, "F 2p": 1, "C 2p": 1, "the rest": 21}, "shares_of_the_highest_filled_state_percent": {"N 2p": 43, "O 2p": 22, "H 1s": 12, "C 2p": 8, "F 2p": 6, "Si 3p": 2, "the rest": 6}, "shares_of_the_lowest_empty_state_percent": {"N 2p": 28, "O 2p": 19, "H 1s": 18, "F 2p": 2, "C 2p": 1, "the rest": 33}}, "structure": {"cell": {"a": 5.676, "b": 9.552, "c": 10.354, "beta": 107.68}, "sites": [["N", "4e", 0.1753, 0.1389, 0.2731], ["H", "4e", 0.0302, 0.5392, 0.1164], ["H", "4e", 0.0161, 0.1939, 0.0693], ["H", "4e", 0.0069, 0.0135, 0.1101], ["H", "4e", 0.1975, 0.6328, 0.3465], ["H", "4e", 0.1974, 0.5649, 0.8417], ["H", "4e", 0.2913, 0.0634, 0.4715], ["Si", "4e", 0.4297, 0.2191, 0.8079], ["C", "4e", -0.0133, 0.12, 0.1428], ["C", "4e", 0.1567, 0.0379, 0.3749], ["O", "4e", 0.1507, 0.2161, 0.8252], ["F", "4e", 0.359, 0.6866, 0.0955], ["F", "4e", 0.4529, 0.2177, 0.6586], ["F", "4e", 0.4679, 0.5661, 0.6421]], "relaxed_in": "r²SCAN+rVV10", "starting_structure": "a measured one from the Crystallography Open Database"}, "ground_state": {"method": "r²SCAN+rVV10", "program": "our DFT code", "energy_above_hull_meV_per_atom": 318, "magnetic_order": "none"}, "notes_on_the_results": {"notes": ["The remaining notes are on the crystal's structure and ground state.", "Its volume ends 9% smaller than in the measured structure from which it began. The calculation leaves out thermal and zero-point expansion."]}, "run_times": {"this_property": ["Our DFT code, r²SCAN+rVV10 single point with density of states (56 atoms, 45 k-points, 360-point k-mesh for the density of states): 70 s on 16 vCPUs (AMD EPYC)."]}}